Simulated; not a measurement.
{"material": "amorphous Ti₀.₆Ca₀.₄O₁.₆ on 4H-SiC", "family": "amorphous insulators on GaN and silicon carbide", "design": {"channel": "4H-SiC", "host": "Ti", "guest": "Ca", "share": 0.4, "nitrogen": 0}, "what": "one cell of amorphous Ti₀.₆Ca₀.₄O₁.₆", "formula": "Ca16Ti24O64", "method": "Quenched from the melt with the learned potential PET-MAD, which also gave the vibrations, and relaxed with its cell in r²SCAN (our DFT code). The gap with vibrations is from one snapshot, so its difference from the gap at rest is noisy. A gap is at Γ. It passes over one filled level for every 20 anions, and up to as many empty ones that are spread over fewer than ten atoms. The optical permittivity is from r²SCAN in VASP.", "check_against_measurements": {"summary": "Barriers for holes were compared with 18 photoemission values from three groups, mostly of simple oxides on GaN. A change of insulator within one group's values was 0.63 eV off, against 1.03 eV for predicting no change, but among the metal oxides alone it was hardly better than predicting no change. Barriers for electrons failed the same check (1.6 eV off, no better than no change), and oxynitrides, the interface's own dipole and the other properties are unchecked.", "properties": {"barrier for holes": {"bar": "missed, with an error in a change of 0.63 eV, where 0.5 was allowed and predicting no change gives 1.03", "least_change_taken_as_resolved": "0.65 eV"}}, "failed": {"barrier for electrons": "an error in a change of 1.63 eV, against a bar of 0.50 and 1.60 for predicting no change"}}, "known_limit": "Against 12 measured cases on GaN and SiC, ten of this method's conduction edges were within about 0.8 eV, as often high as low. MgO's was about 3 eV too low, and that of an oxide of Al and Ti 1.5 eV too high. So a change in the barrier for electrons between insulators was no better than predicting none.", "caveats": ["By our own rule, a cell is partly crystallised if its cations' strongest Bragg peak is over half a perfect crystal's. Glassy ones have 0.15 to 0.4 of it, and some lie between.", "The hybrid's gaps of these glasses can miss those of real films by about 2 eV either way. Silica's is 9.9 eV against a measured 8.9 (Afanas'ev and Stesmans, 2000), and MgO's barriers on GaN are 2.3 eV for holes and 0.1 for electrons, against a measured 1.2 and 2.8 (Supardan and colleagues, 2019)."], "quench_ps": 14.4, "partly_crystallised": false, "density_g_cm3": 3.134, "optical_permittivity_zz": 3.699, "gap_ev": {"r2scan": 3.73, "hse06": 5.007, "dielectric_dependent_pbe0": 5.978, "dielectric_dependent_pbe0_with_vibrations": 5.476}, "cations": {"Ca": {"anions_around": 6.188, "median_bond_angstrom": 2.358}, "Ti": {"anions_around": 5.167, "median_bond_angstrom": 1.904}}, "largest_force_left_ev_angstrom": 0.05, "structure_from_learned_potential": {"lattice_angstrom": [[11.563, 0.0, 0.0], [0.0, 11.563, 0.0], [0.0, 0.0, 11.563]], "sites_fractional": [["Ca", 0.2372, 0.8981, 0.8896], ["Ca", 0.4664, 0.268, 0.1839], ["O", 0.6994, 0.9505, 0.339], ["Ti", 0.9108, 0.6266, 0.7978], ["O", 0.6037, 0.2965, 0.8414], ["O", 0.7437, 0.8636, 0.5509], ["O", 0.4554, 0.877, 0.658], ["Ti", 0.8672, 0.0415, 0.9103], ["O", 0.039, 0.4186, 0.5433], ["Ti", 0.036, 0.9821, 0.2035], ["Ca", 0.9168, 0.2106, 0.2685], ["O", 0.6809, 0.86, 0.8341], ["Ti", 0.5762, 0.5572, 0.3843], ["Ti", 0.0463, 0.3928, 0.6991], ["Ca", 0.3984, 0.3238, 0.4587], ["Ca", 0.0063, 0.7048, 0.0418], ["O", 0.8723, 0.7647, 0.3821], ["O", 0.911, 0.9329, 0.8003], ["O", 0.1492, 0.5201, 0.6998], ["O", 0.0592, 0.6227, 0.4401], ["O", 0.7196, 0.0613, 0.0103], ["Ca", 0.4876, 0.9775, 0.0893], ["Ti", 0.1797, 0.2519, 0.2337], ["O", 0.4245, 0.8969, 0.9206], ["Ti", 0.914, 0.2002, 0.5371], ["O", 0.2838, 0.3352, 0.1553], ["O", 0.8307, 0.0712, 0.5163], ["Ti", 0.6082, 0.1477, 0.9032], ["Ti", 0.1745, 0.6784, 0.7455], ["O", 0.2644, 0.466, 0.449], ["O", 0.0106, 0.826, 0.1946], ["O", 0.3037, 0.9638, 0.1653], ["O", 0.7304, 0.1389, 0.2266], ["O", 0.037, 0.1756, 0.4403], ["Ti", 0.0927, 0.1447, 0.7739], ["O", 0.5517, 0.6678, 0.4928], ["Ti", 0.5176, 0.8735, 0.8017], ["Ti", 0.1023, 0.0359, 0.4878], ["O", 0.5473, 0.4334, 0.5423], ["O", 0.2215, 0.0697, 0.8014], ["O", 0.0824, 0.1371, 0.1717], ["O", 0.9729, 0.5981, 0.2181], ["Ti", 0.1603, 0.5384, 0.5303], ["Ti", 0.2828, 0.7626, 0.1491], ["O", 0.5693, 0.0596, 0.5021], ["O", 0.4857, 0.078, 0.2698], ["O", 0.9901, 0.1384, 0.8988], ["Ti", 0.5279, 0.3565, 0.7009], ["O", 0.2896, 0.1852, 0.3345], ["O", 0.6966, 0.2947, 0.6277], ["O", 0.9128, 0.9909, 0.0705], ["O", 0.9403, 0.261, 0.682], ["O", 0.1512, 0.2901, 0.7526], ["Ca", 0.3789, 0.0717, 0.6684], ["O", 0.2456, 0.0206, 0.5291], ["Ca", 0.7004, 0.0307, 0.6606], ["Ti", 0.6856, 0.7057, 0.8641], ["O", 0.5337, 0.7063, 0.8044], ["O", 0.1364, 0.8417, 0.7209], ["O", 0.0689, 0.3532, 0.2751], ["Ti", 0.6812, 0.3517, 0.4846], ["O", 0.7302, 0.5009, 0.4281], ["O", 0.2989, 0.6935, 0.8231], ["Ca", 0.5453, 0.8632, 0.4728], ["O", 0.6753, 0.8734, 0.1274], ["O", 0.5453, 0.0519, 0.793], ["O", 0.1453, 0.9745, 0.3329], ["O", 0.8393, 0.299, 0.4329], ["O", 0.0583, 0.6603, 0.8584], ["Ca", 0.2713, 0.5118, 0.2517], ["Ti", 0.5994, 0.7346, 0.1404], ["Ti", 0.3203, 0.0149, 0.308], ["Ti", 0.8293, 0.912, 0.429], ["O", 0.4245, 0.2596, 0.6448], ["O", 0.5107, 0.1642, 0.023], ["O", 0.4551, 0.7862, 0.1483], ["O", 0.9406, 0.7235, 0.667], ["O", 0.843, 0.6832, 0.9287], ["O", 0.1972, 0.7162, 0.281], ["O", 0.6142, 0.6499, 0.0061], ["O", 0.5952, 0.2637, 0.3812], ["O", 0.0369, 0.0598, 0.6439], ["Ca", 0.7944, 0.3224, 0.7938], ["Ca", 0.4267, 0.5923, 0.9337], ["Ca", 0.7733, 0.6723, 0.5488], ["Ti", 0.6135, 0.0989, 0.3592], ["O", 0.9321, 0.4664, 0.7911], ["O", 0.0115, 0.8961, 0.5071], ["O", 0.7477, 0.6194, 0.7418], ["O", 0.4677, 0.4672, 0.313], ["O", 0.4582, 0.4761, 0.7666], ["O", 0.2463, 0.6706, 0.5873], ["Ca", 0.4376, 0.6343, 0.6507], ["Ca", 0.2226, 0.812, 0.4603], ["O", 0.6287, 0.6512, 0.2685], ["O", 0.1795, 0.8042, 0.0435], ["Ca", 0.9421, 0.4662, 0.375], ["Ti", 0.7707, 0.0016, 0.157], ["Ti", 0.0142, 0.7114, 0.3065], ["Ti", 0.9943, 0.8785, 0.6735], ["O", 0.7688, 0.1311, 0.8194], ["O", 0.3771, 0.891, 0.3796], ["O", 0.3144, 0.6188, 0.0973], ["O", 0.9105, 0.0099, 0.2913]]}, "structure_after_r2scan": {"lattice_angstrom": [[11.238, 0.163, -0.061], [0.163, 11.716, -0.465], [-0.061, -0.465, 11.347]], "sites_fractional": [["Ca", 0.2193, 0.9752, 0.9391], ["Ca", 0.4629, 0.2596, 0.1961], ["O", 0.6985, 0.944, 0.3351], ["Ti", 0.9206, 0.6363, 0.801], ["O", 0.5997, 0.2915, 0.8658], ["O", 0.7495, 0.8545, 0.5412], ["O", 0.4517, 0.8702, 0.6429], ["Ti", 0.8777, 0.0367, 0.9114], ["O", 0.0334, 0.4098, 0.5451], ["Ti", 0.046, 0.9496, 0.1761], ["Ca", 0.9203, 0.1827, 0.2714], ["O", 0.6744, 0.8644, 0.8408], ["Ti", 0.5443, 0.5604, 0.3774], ["Ti", 0.0486, 0.4003, 0.7041], ["Ca", 0.3794, 0.3315, 0.4695], ["Ca", 0.0357, 0.6614, 0.0522], ["O", 0.8701, 0.7596, 0.3659], ["O", 0.8916, 0.9411, 0.7743], ["O", 0.142, 0.5312, 0.7015], ["O", 0.0119, 0.6088, 0.4548], ["O", 0.7338, 0.0575, 0.0135], ["Ca", 0.4831, 0.9725, 0.0921], ["Ti", 0.1818, 0.2227, 0.2113], ["O", 0.407, 0.9109, 0.9141], ["Ti", 0.9119, 0.2004, 0.5398], ["O", 0.2758, 0.3153, 0.1413], ["O", 0.8258, 0.0727, 0.5168], ["Ti", 0.6159, 0.14, 0.9141], ["Ti", 0.1728, 0.7002, 0.749], ["O", 0.2431, 0.4718, 0.4379], ["O", 0.0061, 0.7933, 0.1956], ["O", 0.3013, 0.0581, 0.1536], ["O", 0.729, 0.1252, 0.2363], ["O", 0.0364, 0.1615, 0.4409], ["Ti", 0.1065, 0.1552, 0.7723], ["O", 0.4676, 0.6792, 0.4609], ["Ti", 0.5056, 0.8726, 0.796], ["Ti", 0.1112, 0.024, 0.4772], ["O", 0.5247, 0.4653, 0.5175], ["O", 0.2458, 0.0928, 0.795], ["O", 0.0721, 0.1054, 0.1498], ["O", 0.0197, 0.569, 0.223], ["Ti", 0.1396, 0.5445, 0.533], ["Ti", 0.2814, 0.7648, 0.1777], ["O", 0.5706, 0.0497, 0.5153], ["O", 0.4899, 0.0747, 0.2879], ["O", 0.0204, 0.1108, 0.9009], ["Ti", 0.5271, 0.3508, 0.7335], ["O", 0.2826, 0.197, 0.3429], ["O", 0.679, 0.3516, 0.6504], ["O", 0.9184, 0.9567, 0.0539], ["O", 0.9417, 0.2615, 0.6917], ["O", 0.1553, 0.3037, 0.765], ["Ca", 0.3993, 0.0746, 0.6544], ["O", 0.2695, 0.0145, 0.5015], ["Ca", 0.7156, 0.0094, 0.6715], ["Ti", 0.689, 0.714, 0.8616], ["O", 0.5327, 0.7102, 0.804], ["O", 0.1441, 0.867, 0.7537], ["O", 0.0604, 0.3199, 0.2598], ["Ti", 0.668, 0.376, 0.4911], ["O", 0.719, 0.5068, 0.4213], ["O", 0.3085, 0.6896, 0.8142], ["Ca", 0.5617, 0.8507, 0.4445], ["O", 0.6647, 0.8684, 0.1192], ["O", 0.5509, 0.0471, 0.7941], ["O", 0.1482, 0.9763, 0.3161], ["O", 0.8289, 0.2969, 0.4441], ["O", 0.0685, 0.6756, 0.8693], ["Ca", 0.2386, 0.4953, 0.2364], ["Ti", 0.6006, 0.7282, 0.1378], ["Ti", 0.318, 0.0309, 0.3046], ["Ti", 0.8362, 0.9058, 0.4192], ["O", 0.4276, 0.2648, 0.645], ["O", 0.5173, 0.151, 0.0355], ["O", 0.443, 0.7616, 0.112], ["O", 0.9723, 0.7305, 0.6719], ["O", 0.8489, 0.6876, 0.9352], ["O", 0.2006, 0.7146, 0.3144], ["O", 0.6275, 0.6397, 0.0027], ["O", 0.5848, 0.2647, 0.3999], ["O", 0.0561, 0.0578, 0.6409], ["Ca", 0.7954, 0.3302, 0.8115], ["Ca", 0.4212, 0.6132, 0.9461], ["Ca", 0.8211, 0.6716, 0.5341], ["Ti", 0.6192, 0.0993, 0.3787], ["O", 0.9313, 0.4759, 0.8032], ["O", 0.0212, 0.8897, 0.4985], ["O", 0.763, 0.644, 0.728], ["O", 0.4556, 0.4677, 0.2819], ["O", 0.4628, 0.4832, 0.7823], ["O", 0.2266, 0.678, 0.5861], ["Ca", 0.4317, 0.6203, 0.6491], ["Ca", 0.2958, 0.8067, 0.4752], ["O", 0.6158, 0.669, 0.279], ["O", 0.1854, 0.8598, 0.0946], ["Ca", 0.9382, 0.4458, 0.364], ["Ti", 0.7732, 0.9862, 0.1605], ["Ti", 0.0276, 0.6989, 0.3154], ["Ti", 0.0094, 0.8863, 0.6718], ["O", 0.7796, 0.1408, 0.8331], ["O", 0.3742, 0.8777, 0.3067], ["O", 0.2573, 0.6285, 0.0959], ["O", 0.9101, 0.9854, 0.2778]]}, "run_times": ["r²SCAN and HSE06 on the channel's crystal in our DFT code (8 atoms): 8 s on 16 vCPUs (Intel Xeon).", "melt, quench and vibrations of the glass with PET-MAD, 6 runs (104 atoms): 1,650 to 1,858 s each on 4 vCPUs (AMD EPYC).", "r²SCAN relaxation of the glass in our DFT code, 6 runs (104 atoms): 216 to 1,390 s each on 16 vCPUs (AMD EPYC, Intel Xeon).", "levels of the glass in our DFT code, once with HSE06 and twice with dielectric-dependent PBE0, 6 runs (104 atoms): 281 to 527 s each on 16 vCPUs (AMD EPYC, Intel Xeon).", "melt and quench of the insulator on the channel with PET-MAD, 10 runs (279 atoms): 1,044 to 2,653 s each on 16 vCPUs (AMD EPYC, Intel Xeon).", "r²SCAN relaxation of the stack in our DFT code, 10 runs (375 atoms): 287 to 959 s each on 16 vCPUs (Intel Xeon)."]}